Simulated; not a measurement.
{"film": "amorphous Ga–Zn oxide (Ga:Zn = 1:2)", "defect": "an oxygen vacancy", "method": "Plane-wave PAW DFT in VASP 6.6.1, with the potentials In_d, Ga_d_GW, Zn, O and H, at 450 eV, in a periodic amorphous cell of about 72 metal atoms, made self-consistent at the one k-point (¼, ¼, ¼). Each run begins with a rough one in PBEsol, which in a charged cell gives a BRMIX warning, as it starts from neutral atoms. Every run is a single point at a structure that r²SCAN relaxed in our DFT code, in a cell that a learned potential had quenched. A defect's structure is a minimum from a search about one site. It needn't be the lowest there, nor its charge the stable one. The cell has one defect for about 100 O, and a uniform background cancels any charge. Its O are matched to the perfect film's by the least movement, which also names any vacant site, and a distance from the defect is from the nearest of that site and its H. r²SCAN and LAK are meta-GGAs, and HSE06 is a screened hybrid. A quadrupole coupling, as NMR sees it, is C_Q = eQV_zz/h, where V_zz is the largest principal value in size of the electric field gradient at the nucleus, with the atoms at rest and no spin. η is that tensor's asymmetry, from 0 to 1, and near 1 the sign of C_Q means little. Q is 2.85783 for ²H, −25.58 for ¹⁷O, 772 for ¹¹⁵In, 107 for ⁷¹Ga and 122 for ⁶⁷Zn, in mb (Pyykkö, Mol. Phys. 116, 1328, 2018), the last good to 8%. The cores are frozen, so their polarisation is left out. The atoms described are any H, any hydroxyl's O, the nearest metal to any H on metal and, where electrons are trapped, the nearby metal or pair of metals whose spheres gain most s electrons in r²SCAN. Beside an H, those must also match the metals that hold the electrons in our DFT code. If that leaves no O or no metal, the most changed one is added, which is that within 4 Å whose 1s level the defect moves most, up or down. In, Ga and Zn count as bonded to O within 2.65, 2.35 and 2.5 Å, and to H within 2.45, 2.2 and 2.25, and H to O within 1.3.", "film's_making": "The film is modelled by 7 cubic, periodic and stoichiometric cells of 156 atoms, with no surface and no hydrogen of their own. A learned potential cooled each from a melt, at 30 K/ps from 1,900 to 700 K, at no pressure. Most compositions were cooled more slowly, but those like this one then tend to crystallise. 1 more of this film's cells was dropped for beginning to crystallise. r²SCAN relaxed the cells to zero pressure, though a cube keeps a shear stress of about 1 GPa, and aged them: it put a vacancy (neutral, and +2) or a proton at each O, or a hydride beside each metal atom, relaxed, undid that and relaxed again, and kept any form that was over 0.04 eV lower with no O–O or metal–metal bond. A wider search can still find lower ones. A sputtered or ALD film isn't made so, and its structure may differ.", "known_errors": "Against PySCF's r²SCAN with all electrons in 11 small molecules, the gradients at In, Ga and Zn were on average 10 to 12% too small with the usual potentials, and 2 to 4% with semicore ones, which free the next s and p shells. With either they were about 4% too small at O, and 3% too large at H. In four cells of amorphous InGaZnO₄, semicore potentials raised In's by 10%, Ga's by 9% and Zn's by 4%. No value here is corrected for that. In five defects' cells with the usual potentials, a cutoff of 600 eV or four k-points moved an element's in r²SCAN by under 1% on average. No larger cell was tried, and no second code has repeated a film.", "lab_check": "Against seven measured couplings of Zn, Ga and O in crystalline oxides and hydroxides, r²SCAN's median miss was 20%, which misses our bar of 15%, LAK's 20% and HSE06's 18%. r²SCAN's were 20 to 26% too small at three Ga, 43% at the one Zn, and up to 17% too large at three O. With semicore potentials, which we tried afterwards, its median miss was 18%. We found none at In or H, or in a film.", "series": "Quadrupole couplings: oxygen vacancies in amorphous Ga–Zn oxide (Ga:Zn = 1:2)", "cell": {"name": "cell 1, site 123", "atoms_with_no_defect": "Ga24 Zn48 O84", "side_Å": 12.56, "film's_density_g/cm³": 5.14}, "charge": "0", "metals_about_the_vacant_site_in_the_perfect_film": "GaZn3", "atoms_within_4_Å_of_the_defect_or_described_below,_by_their_numbers_in_this_cell,_xyz_in_Å": "the vacant site: 0.00 0.00 0.00; Zn 33: -1.06 -0.48 -0.98; Ga 15: 0.59 -1.32 0.80; Zn 59: -0.52 1.00 1.62; O 94: -0.01 -0.14 -2.55; O 116: 2.38 -0.71 1.10; O 93: -1.51 -0.46 2.33; O 133: -2.93 -0.04 -0.54; O 84: 1.12 -2.82 -0.27; Zn 66: 3.03 0.82 0.13; Zn 42: 1.13 1.34 -2.62; O 86: 0.72 2.37 1.97; O 115: 2.30 1.96 -1.17; O 128: -2.23 2.08 1.50; Zn 30: -3.07 -1.04 1.21; O 131: 0.48 -2.44 2.42; O 77: -1.50 -2.80 -1.58; Ga 23: 0.24 -3.48 -1.71; Zn 65: -1.34 3.66 0.89", "nuclei": [{"nucleus": "¹⁷O of atom 93", "is": "the most changed O within 4 Å", "neighbours_(and_how_many_O_each_metal_has)": "Ga at 1.83 Å (4 O), Zn at 1.90 Å (3 O), Zn at 2.01 Å (4 O)", "from_the_defect_Å": 2.82, "in_the_perfect_film": "Ga at 1.86 Å (4 O), Zn at 1.95 Å (4 O), Ga at 2.12 Å (5 O), Zn at 2.15 Å (4 O)", "moved_from_there_Å": 0.34, "in_the_perfect_film_in_r²SCAN": {"C_Q_MHz": -2.05, "η": 0.9}, "C_Q_MHz": {"r²SCAN": 4.15, "LAK": 4.0, "HSE06": 4.22}, "η": {"r²SCAN": 0.08, "LAK": 0.11, "HSE06": 0.05}}, {"nucleus": "⁷¹Ga of atom 15", "is": "a metal with a share of the trapped electrons", "neighbours": "O at 1.92, 1.92 and 1.97 Å; nearest metal Zn at 2.57 Å", "from_the_defect_Å": 1.65, "in_the_perfect_film": "O at 1.89, 1.90, 1.91, 1.96 and 2.12 Å; nearest metal Zn at 2.83 Å", "moved_from_there_Å": 0.42, "s_electrons_gained_in_r²SCAN": 0.15, "in_the_perfect_film_in_r²SCAN": {"C_Q_MHz": -23.6, "η": 0.62}, "C_Q_MHz": {"r²SCAN": -21.7, "LAK": -23.1, "HSE06": -23.6}, "η": {"r²SCAN": 0.3, "LAK": 0.28, "HSE06": 0.25}}], "other_atoms_within_4_Å": {"columns": "the atom (and its neighbours), its distance from the defect in Å, C_Q in MHz in the perfect film in r²SCAN, the same here in r²SCAN, LAK and HSE06, and η here in r²SCAN", "rows": ["Zn 33 (3 O, was 4 O) 1.52 36.8 33.9 35.0 35.3 0.67", "Zn 59 (3 O, was 4 O) 1.98 24.8 -35.3 -35.4 -37.0 0.78", "O 94 (Zn3) 2.55 5.02 5.12 4.67 5.35 0.42", "O 116 (GaZn3) 2.72 1.74 -1.56 -1.43 -1.66 0.44", "O 133 (Zn4) 2.98 3.28 2.59 2.35 2.70 0.39", "O 84 (Ga2Zn) 3.05 4.68 3.95 3.59 4.13 0.76", "Zn 66 (4 O) 3.14 -35.0 -27.1 -27.4 -28.4 0.50", "Zn 42 (4 O) 3.15 -24.7 -24.9 -25.0 -26.4 0.69", "O 86 (Zn3, was Zn4) 3.17 5.02 -4.10 -3.84 -4.21 0.93", "O 115 (Zn4) 3.24 2.12 1.89 1.73 1.97 0.67", "O 128 (Zn4) 3.41 3.07 2.91 2.84 2.96 0.56", "Zn 30 (4 O) 3.46 23.4 17.6 17.9 17.9 0.54", "O 131 (Ga2Zn2) 3.47 4.31 4.37 4.17 4.51 0.17", "O 77 (Ga2Zn2) 3.55 -2.22 2.43 2.34 2.52 0.78", "Ga 23 (4 O) 3.88 20.9 17.3 17.2 17.9 0.58", "Zn 65 (4 O) 3.99 26.6 -32.9 -33.1 -34.6 0.46"]}, "run_times": ["r²SCAN ground state, with core levels and field gradients, in VASP, 2 runs (155 to 156 atoms): 458 to 588 s each on 16 vCPUs (AMD EPYC, Intel Xeon).", "LAK ground state, with core levels and field gradients, in VASP (155 atoms): 677 s on 16 vCPUs (AMD EPYC).", "HSE06 ground state, with core levels and field gradients, in VASP (155 atoms): 2,741 s on 16 vCPUs (Intel Xeon)."]}